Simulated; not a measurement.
{"formula": "BaLaBi2Se6", "space_group": "P2_1/c", "property": "electric field gradients and quadrupole couplings", "method": {"name": "r²SCAN+rVV10", "program": "dft", "known_error": "In our tests on 74 crystals, 83 quadrupole couplings of various elements lay typically 10% from the measured ones, and within 25% four times in five, though small ones can be far off."}, "notes": ["The gradients are for atoms at rest. Vzz is the tensor's principal value of largest size. A coupling is the size of eQVzz/h, for the isotope's tabulated quadrupole moment Q (Stone, IAEA, INDC(NDS)-0833, 2021, and for Bi arXiv:2503.19488). A site's number counts its element's sites in the structure's order. The gradients are calculated with harder PAW data than usual, which can change the gradients at elements other than Bi by about a tenth.", "Spin–orbit coupling is left out, which can move the gradients at and beside Bi. In our tests it moved some heavy elements' by next to nothing, and Bi's in Bi₂Se₃ by over half.", "The remaining notes are on the crystal's structure and ground state.", "Without spin–orbit coupling, the gap in r²SCAN+rVV10 of a compound of Pb, Bi or Po can be far wider than the real one, as it is in PbTe and Bi₂Te₃.", "With spin–orbit coupling a gap in r²SCAN+rVV10 is usually too narrow, so it needn't be nearer the real one than the gap without."], "caution": "Some of these results are doubtful; see the notes after them.", "structure": {"cell": {"a": 4.339, "b": 15.377, "c": 17.187, "beta": 92.87}, "sites": [["Ba", "4e", 0.2469, 0.2144, 0.3304], ["La", "4e", 0.2126, 0.1272, 0.5926], ["Bi", "4e", 0.2339, 0.6235, 0.4702], ["Bi", "4e", 0.2621, 0.5194, 0.701], ["Se", "4e", 0.1809, 0.5396, 0.2006], ["Se", "4e", 0.2116, 0.0802, 0.9104], ["Se", "4e", 0.2602, 0.1672, 0.1318], ["Se", "4e", 0.2624, 0.7088, 0.021], ["Se", "4e", 0.2708, 0.6749, 0.7818], ["Se", "4e", 0.3233, 0.0139, 0.4438]], "relaxed_in": "r²SCAN+rVV10", "starting_structure": "a guess, made by putting other elements into another crystal's structure, and relaxing or resizing it with learned potentials"}, "values": {"sites": {"Ba": {"Vzz_1e21_V_per_m2": 5.45, "asymmetry": 0.52, "isotope": "137Ba", "quadrupole_coupling_size_MHz": 31.1, "highest_NQR_line_MHz": 16.2}, "La": {"Vzz_1e21_V_per_m2": 4.39, "asymmetry": 0.95, "isotope": "139La", "quadrupole_coupling_size_MHz": 21.9, "highest_NQR_line_MHz": 4.23}, "Bi1": {"Vzz_1e21_V_per_m2": -19.2, "asymmetry": 0.87, "Vzz_axis": "at 18° to its shortest bond (to Se)", "isotope": "209Bi", "quadrupole_coupling_size_MHz": 196, "highest_NQR_line_MHz": 30.5}, "Bi2": {"Vzz_1e21_V_per_m2": 20.4, "asymmetry": 0.71, "Vzz_axis": "towards a neighbouring Se", "isotope": "209Bi", "quadrupole_coupling_size_MHz": 208, "highest_NQR_line_MHz": 33.3}, "Se1": {"Vzz_1e21_V_per_m2": -17.7, "asymmetry": 0.81}, "Se2": {"Vzz_1e21_V_per_m2": -14.7, "asymmetry": 0.32}, "Se3": {"Vzz_1e21_V_per_m2": 13.6, "asymmetry": 0.56}, "Se4": {"Vzz_1e21_V_per_m2": 19.1, "asymmetry": 0.25}, "Se5": {"Vzz_1e21_V_per_m2": 16.9, "asymmetry": 0.22}, "Se6": {"Vzz_1e21_V_per_m2": 53.8, "asymmetry": 0.24}}}, "ground_state": {"method": "r²SCAN+rVV10", "program": "dft", "energy_above_hull_meV_per_atom": 0, "magnetic_order": "none"}, "notes_on_the_results": {"notes": ["By Löwdin's projections, Bi1's p orbital along the axis of Vzz holds 0.81 electrons, and the two across it 0.76 each on average; Bi2's p orbital along the axis of Vzz holds 0.75 electrons, and the two across it 0.79 each on average. These counts move charge from anions to cations, so they compare only between sites with like neighbours, and to about 0.03 electron. In our tests an imbalance of under 0.2 electron followed the gradient poorly.", "Where the asymmetry is near 1, Vzz's sign and axis say little.", "The remaining notes are on the crystal's structure and ground state.", "The ground state's band edges weren't searched for again with spin–orbit coupling, so its gap with that may be too wide."]}, "run_times": {"this_property": ["r²SCAN+rVV10 single point with electric field gradients (40 atoms, 40 k-points, 800 eV cutoff): 4.8 min on 16 vCPUs (Intel Xeon).", "r²SCAN+rVV10 single point (40 atoms, 40 k-points): 1.9 min on 16 vCPUs (Intel Xeon).", "Together these used 1.8 vCPU-hours."]}}